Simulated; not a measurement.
{"step": "TiCp2* + H* → Ti(Cp)* + CpH*", "abbreviations": {"CpH": "cyclopentadiene, C5H6", "Cp": "cyclopentadienyl, C5H5"}, "face": "C49-TiSi₂(021)", "about": "Part of a network of reactions for the thermal atomic layer deposition of TiSi2 on itself. The slab was cut from the crystal at rev-vdW-DF2's lattice (a = 3.537, b = 13.585, c = 3.572 Å), and is 8.6 Å thick, with its lowest 56% of atoms held and Si outermost. In rev-vdW-DF2 it had the lowest surface energy, by only 0.1%, of 34 endings of 9 low-index faces that aren't polar, each in its smallest cell, at chemical potentials midway between those of the film's equilibria with its two neighbouring solids. In rev-vdW-DF2's tests of this slab with Cl, CO and an adatom, a finer k-mesh than the energies' moved an energy of adsorption by up to 0.010 eV (0.7%), a wider cell (where the site was the same) by 0.01 eV (0.8%), and more held layers by 0.04 eV (3.3%), where the percentages are of those energies' mean size. By rev-vdW-DF2's static energies this ending would take up more Si even at the film's Si-poor limit, so a lone fragment here binds to a face that would probably be partly covered. The solid TiSi2 of a cycle's reactions is the usual form, against which this one's static energy is -0.015 eV an atom in rev-vdW-DF2. The film is taken to be this form of the crystal, though it may grow in another, or be amorphous.", "method": "Plane-wave PAW DFT in our DFT code. rev-vdW-DF2 made the structures and vibrations, from starts that learned potentials proposed, and r²SCAN+rVV10, optB88-vdW and RPBE are single points on those structures. optB88-vdW is close kin to rev-vdW-DF2, so their agreement shows little, and RPBE has no dispersion, so it binds large fragments too weakly. A star marks what is adsorbed. Each fragment is alone in its cell on a clean face, where a film that grows is crowded and rough. Energies are electronic, with no zero-point energy unless they say so. The slab is Ti42Si84, with its lowest 70 atoms held, in a cell of 1.90 nm² by 25 Å, with a dipole correction. Its k-mesh is 2×2 shifted for structures and 2×2 shifted for energies, which are extrapolated from a Gaussian smearing of 0.2 eV. Each energy had a search for lower electronic states. rev-vdW-DF2's also tested for a magnet, and the other methods have spin only where it found one. Wavenumbers are with the slab held still, so by the reduced mass the stretch of a bond to one of its atoms is too low, by up to about half where that atom is much the lighter. Reactants and products are each at their lowest found, and apart, from runs that aren't among those timed here. Atoms count as bonded within 1.22 times the sum of their covalent radii plus 0.1 Å, and hollows of different stacking aren't told apart.", "search": "The learned potential PET-MAD began 64 scans, and refined the lowest, which it also tried at 24 other places. Another learned potential climbed from 32 copies of the lowest tops. DFT tried 3 of the lowest paths, and a lower one may exist. Moves between sites and conformers are taken to be faster than the step. One calculator jumped between all these structures, which is the likely cause of any warning on its trajectory's energy.", "known_errors": ["Against 15 barriers of small molecules on Ru, Rh, Ir and NiAl, derived from measurements (three are those of functionals that match molecular beams, one of them RPBE), the mean absolute error was 0.41 eV (46% of the mean size) in rev-vdW-DF2, 0.50 (55%) in r²SCAN+rVV10, 0.35 (39%) in optB88-vdW and 0.16 (18%) in RPBE. On average rev-vdW-DF2 put the 7 from the gas 0.56 eV (77%) too low, the 5 splittings on the surface 0.29 eV (31%) too low and the 3 recombinations 0.28 eV (22%) too high. In rev-vdW-DF2, 29 differences between them of over 0.2 eV (0.87 on average) were 58% off, and 86% had the right sign. So rev-vdW-DF2 missed our pass mark (0.2 eV and 25%, with differences under 50% off and 85% right in sign). RPBE met it. Trends between faces are barely tested. No measured case had a halogen, a precursor or a large ligand, or was on Mo or a silicide.", "In all 26 whole reactions that were checked against tabulated enthalpies (of metal halides, carbonyls and RuO₄), all four methods put the way from the gaseous precursor to the film too far uphill, by a mean 1.6 to 1.9 eV a molecule (47% to 57% of the mean size). Their spread doesn't show this error, and how it's shared among the steps is unknown.", "A random 162 steps were searched again on PET-MAD alone, about three times as hard and from another seed. In rev-vdW-DF2 its top was over 0.1 eV lower (about 14% of a typical barrier) in 24, and that much higher in 11. Only 10 of the lower ones were converged saddles that lead to the products, and those were at most 0.5 eV lower.", "As a test of the program alone, VASP made r²SCAN+rVV10 single points on the same structures for 1099 steps of smaller fragments without spin. Its barriers differed from our DFT code's by a mean 0.004 eV (0.6% of their mean size), and by at most 0.03."], "outcome": "The top is a saddle that was converged on DFT's forces, with a negative curvature along its mode. DFT relaxations from its two sides gave the structures before and after it. Those could stop at 0.05 eV/Å, so either may be a shelf and no true minimum. It's the highest point of a path of several stages, not all of which DFT followed.", "top_above_the_reactants_eV": {"rev-vdW-DF2": 1.02, "r²SCAN+rVV10": 1.09, "optB88-vdW": 1.1, "RPBE": 1.0, "range": "0.10 eV, 10% of their mean size (0.08 eV without RPBE)"}, "reaction_energy_eV": {"rev-vdW-DF2": -0.7, "r²SCAN+rVV10": -0.68, "optB88-vdW": -0.6, "RPBE": -0.79, "range": "0.19 eV, 27% of their mean size (0.10 eV without RPBE)", "signs": "agree"}, "rates": {"about": "By transition-state theory, at kT/h over the highest in free energy of the top and the two sides, with no tunnelling, diffusion or count of equivalent paths. Where two fragments meet, a constant is per site, and is to be multiplied by both coverages. The adsorbate's atoms vibrate harmonically on a rigid slab, with imaginary modes and those under 50 cm⁻¹ raised to that, which understates the entropy of what is loosely bound.", "°C": [200, 300, 400], "forward": {"rev-vdW-DF2_zero_point_change_to_the_top_eV": -0.07, "rev-vdW-DF2_prefactor_over_the_top_at_300_°C_per_s": "3.4e+12", "log10_rate_constant_per_s": {"rev-vdW-DF2": [2.4, 4.2, 5.5], "r²SCAN+rVV10": [1.7, 3.6, 4.9], "optB88-vdW": [1.6, 3.5, 4.9], "RPBE": [2.7, 4.4, 5.7], "range": [1.1, 0.9, 0.8], "range_without_RPBE": [0.8, 0.7, 0.6]}}, "backward": {"rev-vdW-DF2_zero_point_change_to_the_top_eV": -0.18, "rev-vdW-DF2_prefactor_over_the_top_at_300_°C_per_s": "3.5e+12", "log10_rate_constant_per_s": {"rev-vdW-DF2": [-3.9, -1.0, 1.1], "r²SCAN+rVV10": [-4.5, -1.5, 0.7], "optB88-vdW": [-3.7, -0.8, 1.2], "RPBE": [-4.6, -1.5, 0.6], "range": [0.9, 0.7, 0.6], "range_without_RPBE": [0.8, 0.7, 0.5]}}}, "in_rev-vdW-DF2": {"apart": {"TiCp2*": "Ti to 2 Si; C to 1 Ti; H to 1 Ti", "H*": "H to 1 Si", "Ti(Cp)*": "Ti to 4 Si and 2 Ti", "CpH*": "C to 1 Si (×2)"}, "along_the_path": {"before": {"eV_against_the_top_on_the_structures_mesh": -0.18, "parting_Ti1–C8_Å": 2.22, "forming_C8–H22_Å": 1.98, "bonded": "Ti to 2 Si and 1 Ti; C to 1 Si (×2); H to 1 Ti"}, "top": {"eV_against_the_top_on_the_structures_mesh": 0.0, "parting_Ti1–C8_Å": 2.33, "forming_C8–H22_Å": 1.51, "bonded": "Ti to 2 Si and 1 Ti; C to 1 Si (×2); H to 1 Ti"}, "after": {"eV_against_the_top_on_the_structures_mesh": -0.35, "parting_Ti1–C8_Å": 2.66, "forming_C8–H22_Å": 1.14, "bonded": "Ti to 2 Si and 2 Ti; C to 1 Si (×2)"}}, "at_the_top": {"bonds_to_the_slab_Å": {"Ti1–Si(s)": [2.48, 2.51], "Ti1–Ti(s)": [3.21], "C6–Si(s)": [2.01], "C10–Si(s)": [1.98], "H22–Ti(s)": [2.03]}, "own_bonds_Å": {"C2–C4": 1.35, "C4–C6": 1.49, "Ti1–C8": 2.33, "C6–C8": 1.54, "C2–C10": 1.5, "C8–C10": 1.54, "Ti1–C12": 2.36, "Ti1–C14": 2.36, "C12–C14": 1.42, "Ti1–C16": 2.39, "C14–C16": 1.42, "Ti1–C18": 2.4, "C16–C18": 1.42, "Ti1–C20": 2.38, "C12–C20": 1.42, "C18–C20": 1.42, "Ti1–H22": 1.8}, "bader_charge_e": -0.6, "bader_charges_e": {"Ti1": 1.4, "C2": -0.07, "C4": -0.06, "C6": -0.5, "C8": -0.25, "C10": -0.53, "C12": -0.15, "C14": -0.15, "C16": -0.14, "C18": -0.14, "C20": -0.15}, "work_function_eV": {"clean": 4.95, "with_it": 4.38}, "d_band_centre_of_the_bonded_atoms_when_clean_eV": 1.01, "largest_move_of_a_slab_atom_Å": 0.16, "wavenumbers_cm-1": "840i 57 70 78 114 117 163 181 192 204 239 327 334 345 365 407 580 589 596 598 718 739 758 784 788 790 798 827 828 859 879 884 892 921 943 961 995 1005 1006 1017 1039 1050 1054 1081 1121 1142 1205 1232 1247 1298 1356 1357 1423 1423 1517 1532 2931 2951 2981 3089 3110 3116 3126 3133 3141 3148", "structure_Å": "Ti1 0.00 0.00 1.55; C2 3.42 -3.11 2.01; H3 3.81 -4.12 2.12; C4 4.12 -1.97 2.20; H5 5.17 -1.92 2.50; C6 3.28 -0.76 1.96; H7 3.45 0.07 2.66; C8 1.85 -1.33 2.01; H9 1.52 -1.33 3.06; C10 2.01 -2.81 1.60; H11 1.25 -3.47 2.04; C12 0.04 0.58 3.84; H13 0.99 0.63 4.36; C14 -0.78 -0.57 3.71; H15 -0.57 -1.56 4.11; C16 -1.93 -0.21 2.95; H17 -2.75 -0.87 2.67; C18 -1.81 1.16 2.61; H19 -2.54 1.73 2.04; C20 -0.60 1.65 3.15; H21 -0.23 2.68 3.08; H22 1.33 -0.84 0.67; Ti(s) 1.38 -0.42 -1.31; Si(s) -1.17 -1.09 -0.34; Si(s) 0.73 1.93 0.12; Si(s) 3.72 0.02 0.15; Si(s) 1.96 -2.87 -0.38"}}, "notes": ["Whatever has over nine atoms other than H is in a wider cell than the rest. Each energy is taken against its own cell's clean slab."], "doubts": ["Some of these results are doubtful; see the notes after them."], "notes_on_the_results": {"doubts": ["TiCp2* moves an atom of the slab by 1.41 Å, so it doesn't simply lie on the face as that was cut."]}, "run_times": ["a search for a fragment's poses with the learned potential PET-MAD (147 atoms): 2,490 s on 16 vCPUs (Intel Xeon).", "a search for a step's saddles with the learned potential PET-MAD (148 atoms): 8,703 s on 16 vCPUs (Intel Xeon).", "rev-vdW-DF2 search for a saddle and its ends in our DFT code, with the learned potential PET-MAD choosing the steps, 2 runs (148 atoms): 1,590 to 5,812 s each on 16 vCPUs (AMD EPYC, Intel Xeon).", "rev-vdW-DF2 relaxation of a slab in our DFT code (126 atoms): 64 s on 16 vCPUs (AMD EPYC).", "rev-vdW-DF2 single point on a slab in our DFT code, with a search for lower electronic states, 3 runs (126 to 148 atoms): 89 to 525 s each on 16 vCPUs (Intel Xeon).", "r²SCAN+rVV10 single point on a slab in our DFT code, with a search for lower electronic states, 2 runs (126 to 148 atoms): 286 to 481 s each on 16 vCPUs (Intel Xeon).", "optB88-vdW single point on a slab in our DFT code, with a search for lower electronic states, 2 runs (126 to 148 atoms): 57 to 71 s each on 16 vCPUs (AMD EPYC, Intel Xeon).", "RPBE single point on a slab in our DFT code, with a search for lower electronic states, 2 runs (126 to 148 atoms): 90 to 118 s each on 16 vCPUs (Intel Xeon).", "searches for saddles and their ends with a learned potential, and not DFT (148 atoms): 39 s on one shared H100.", "rev-vdW-DF2 force constants of an adsorbate by finite differences in our DFT code, 4 runs (148 atoms): 1,148 to 1,824 s each on 16 vCPUs (AMD EPYC, Intel Xeon)."]}